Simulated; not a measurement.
{"formula": "ZrCoAl3", "space_group": "Pnma", "property": "plasma frequency and Fermi velocity", "method": {"name": "r²SCAN", "program": "The DFT code and BoltzTraP2 26.3.1", "known_error": "In our tests on 28 metals, its plasma frequencies missed the measured ones by 13% in the median and were mostly too high, most of all in the magnets Fe and FeSn, at 1.7 and 2.6 times the measured."}, "notes": ["BoltzTraP2 interpolated the bands from 5364 irreducible k-points. The sums over the Fermi surface are at 300 K, without spin–orbit coupling. The plasma frequency is Drude's, unscreened. All electrons are taken to have one mean free path λ, which isn't calculated. Correlations that make electrons heavier are left out.", "The remaining notes are on the crystal's structure and ground state.", "r²SCAN puts the magnetic metals Cr, Fe and Co too low in energy beside many of their compounds, so one that has been made can seem unstable, most of all where that element is among its competing phases."], "structure": {"cell": {"a": 7.949, "b": 3.912, "c": 10.195}, "sites": [["Zr", "4c", 0.1921, 0.25, 0.0153], ["Co", "4c", 0.1064, 0.25, 0.3522], ["Al", "4c", 0.0536, 0.25, 0.581], ["Al", "4c", 0.3538, 0.25, 0.72], ["Al", "4c", 0.3888, 0.25, 0.2961]], "relaxed_in": "r²SCAN", "starting_structure": "a calculated one from the Alexandria database"}, "values": {"plasma_frequency_eV": 3.01, "rms_fermi_velocity_1e5_m_per_s": 3.04, "resistivity_times_mean_free_path_1e-16_ohm_m2": 17.3, "lowest_plasma_frequency_eV": 2.06, "highest_plasma_frequency_eV": 4.25, "resistivity_times_mean_free_path_along_best_axis_1e-16_ohm_m2": 8.86, "resistivity_times_mean_free_path_along_worst_axis_1e-16_ohm_m2": 33.3}, "ground_state": {"method": "r²SCAN", "program": "dft", "energy_above_hull_meV_per_atom": 96, "magnetic_order": "none"}, "notes_on_the_results": {"notes": ["The plasma frequency is 4.25 eV along b, 2.19 along c and 2.06 along a, with a root mean square of 3.01. On their own k-mesh, these sums have 0.59 states per eV and atom at the Fermi level.", "The resistivity times λ is 8.86 × 10⁻¹⁶ Ω m² along b, 33.1 along c and 33.3 along a, with a harmonic mean of 17.3."]}, "run_times": {"this_property": ["r²SCAN single point with band energies, 17 runs (20 atoms, 144 k-points): from 13 s (bands at 54 k-points) to 51 s (bands at 894 k-points) on 16 vCPUs (AMD EPYC), summing to 9.5 min.", "BoltzTraP2, band interpolation and Boltzmann transport, 5 runs (20 atoms, 12 bands): from 3 s (54 irreducible k-points) to 26 s (2,023 irreducible k-points) on 4 vCPUs (AMD EPYC), summing to 42 s.", "BoltzTraP2, band interpolation and Boltzmann transport (20 atoms, 12 bands, 5,364 irreducible k-points): 1.9 min on 32 vCPUs (AMD EPYC).", "Together these used 3.6 vCPU-hours."]}}